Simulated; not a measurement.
{"formula": "Sc2Pt2GaGe3", "space_group": "Cm", "property": "electric field gradients and quadrupole couplings", "method": {"name": "r²SCAN", "program": "dft", "known_error": "These runs use's own PAW data, which differ from the ground state's."}, "notes": ["The gradients are for atoms at rest. Vzz is the tensor's principal value of largest size. A coupling is the size of eQVzz/h, for the isotope's tabulated quadrupole moment Q (Stone, IAEA, INDC(NDS)-0833, 2021). A site's number counts its element's sites in the structure's order.", "Spin–orbit coupling is left out, which can move the gradients at and beside Pt. In our tests it moved some heavy elements' by next to nothing, and Bi's in Bi₂Se₃ by over half."], "caution": "Some of these results are doubtful; see the notes after them.", "values": {"sites": {"Sc1": {"Vzz_1e21_V_per_m2": 1.09, "asymmetry": 0.39, "isotope": "45Sc", "quadrupole_coupling_size_MHz": 5.78, "highest_NQR_line_MHz": 1.22}, "Sc2": {"Vzz_1e21_V_per_m2": 1.37, "asymmetry": 0.2, "isotope": "45Sc", "quadrupole_coupling_size_MHz": 7.26, "highest_NQR_line_MHz": 1.55}, "Pt1": {"Vzz_1e21_V_per_m2": -7.25, "asymmetry": 0.75, "Vzz_axis": "along b"}, "Pt2": {"Vzz_1e21_V_per_m2": 8.77, "asymmetry": 0.92, "Vzz_axis": "along c"}, "Ga": {"Vzz_1e21_V_per_m2": 6.09, "asymmetry": 0.1, "isotope": "69Ga", "quadrupole_coupling_size_MHz": 25.2, "highest_NQR_line_MHz": 12.6}, "Ge1": {"Vzz_1e21_V_per_m2": 10.6, "asymmetry": 0.11, "isotope": "73Ge", "quadrupole_coupling_size_MHz": 50.3, "highest_NQR_line_MHz": 8.38}, "Ge2": {"Vzz_1e21_V_per_m2": -9.18, "asymmetry": 0.91, "isotope": "73Ge", "quadrupole_coupling_size_MHz": 43.5, "highest_NQR_line_MHz": 6.74}, "Ge3": {"Vzz_1e21_V_per_m2": 8.08, "asymmetry": 0.62, "isotope": "73Ge", "quadrupole_coupling_size_MHz": 38.3, "highest_NQR_line_MHz": 6.18}}}, "structure": {"cell": {"a": 10.478, "b": 4.094, "c": 6.533, "beta": 96.5}, "sites": [["Sc", "2a", 0, 0, 0], ["Sc", "2a", 0.1864, 0, 0.5101], ["Pt", "2a", 0.2638, 0, 0.0223], ["Pt", "2a", 0.9099, 0, 0.5187], ["Ga", "2a", 0.4665, 0, 0.3012], ["Ge", "2a", 0.5091, 0, 0.7091], ["Ge", "2a", 0.7194, 0, 0.2283], ["Ge", "2a", 0.7516, 0, 0.7939]], "relaxed_in": "r²SCAN", "starting_structure": "a calculated one from the Open Quantum Materials Database"}, "ground_state": {"method": "r²SCAN", "program": "dft", "energy_above_hull_meV_per_atom": 90, "magnetic_order": "none"}, "notes_on_the_results": {"notes": ["By Löwdin's projections in the DFT code, Pt1's d orbitals hold 8.98 electrons, and dxy + dx²−y² − (dxz + dyz)/2 − dz² is +0.13, with z along the axis of Vzz; Pt2's d orbitals hold 8.95 electrons, and dxy + dx²−y² − (dxz + dyz)/2 − dz² is +0.06, with z along the axis of Vzz. These counts move charge from anions to cations, so they compare only between sites with like neighbours, and to about 0.03 electron. A positive imbalance makes Vzz more positive, but uneven p orbitals, which aren't counted, often outweigh it.", "The gradient at Pt1 and Pt2 is what is left of large parts that cancel.", "At Sc1, Sc2, Ga, Ge1, Ge2 and Ge3, a coarser mesh of k-points may change the gradient by up to a quarter, or by 0.04 × 10²¹ V/m² where it is small.", "We haven't compared a gradient at Pt1 and Pt2 with measurement, so the known error doesn't cover it.", "Where the asymmetry is near 1, Vzz's sign and axis say little.", "The remaining notes are on the crystal's structure and ground state.", "The crystal's relaxation moved far from the starting structure."]}, "run_times": {"this_property": ["r²SCAN single point with electric field gradients (8 atoms, 3,072 k-points): 2.1 min on 16 vCPUs (Intel Xeon).", "r²SCAN single point with electric field gradients on a coarser k-mesh as a check (8 atoms, 1,470 k-points): 1.8 min on 4 vCPUs (Intel Xeon).", "r²SCAN single point (8 atoms, 672 k-points): 23 s on 16 vCPUs (AMD EPYC).", "Together these used 47 vCPU-minutes."]}}